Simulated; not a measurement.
{"formula": "TiPd2Pt5", "space_group": "Pbam", "property": "optical response and colour of a metal", "method": {"name": "r²SCAN", "program": "dft", "known_error": "In our tests on 21 metals, its reflectance near 633 nm missed the measured one by 4 percentage points in the median, but by 19 to 28 in copper, TiN and AuAl₂, and in an earlier test by 38 in VN."}, "notes": ["The spectrum is that of independent particles, without local fields or spin–orbit coupling. The free electrons' damping isn't calculated, but taken as 0.1 eV. The transitions between bands are smeared by 0.1 eV, and their lifetimes, which would smooth peaks and dips, are left out.", "A reflectance is a flat surface's at normal incidence, and the colour is that of its mirror reflection in daylight. They and ε are means over polarisations. The film is free-standing and has that mean ε, and the sunlight is AM1.5G. The sphere is far smaller than the wavelength, and a value for a range is a mean over photon energy.", "The lowest plasmon is taken as the first energy at which ε₁ rises through zero with an ε₂ under 2, or under 5 if that zero is sharp."], "structure": {"cell": {"a": 5.524, "b": 11.169, "c": 3.914}, "sites": [["Ti", "2a", 0, 0, 0], ["Pd", "4h", 0.2473, 0.1237, 0.5], ["Pt", "2c", 0, 0.5, 0], ["Pt", "4g", 0.0048, 0.7582, 0], ["Pt", "4h", 0.248, 0.88, 0.5]], "relaxed_in": "r²SCAN", "starting_structure": "a calculated one from the Alexandria database"}, "values": {"unscreened_plasma_energy_of_free_electrons_eV": 3.38, "least_unscreened_plasma_energy_over_polarisations_eV": 2.45, "polarisation_of_plasmon_and_onset": "along a", "lowest_plasmon_eV": null, "interband_onset_eV": null, "reflectance_percent": {"450 nm": 68, "550 nm": 71, "633 nm": 72, "650 nm": 73}, "permittivity_at_633_nm": {"ε1": -18, "ε2": 36}, "interband_ε2": {"0.5 eV": 109, "0.75 eV": 85, "1 eV": 66, "1.25 eV": 64, "1.5 eV": 60, "2 eV": 35, "3 eV": 16, "5 eV": 5.6}, "plasmonic_quality_−ε1/ε2_at_633_nm": 0.5, "colour_CIELAB": {"L*": 87, "a*": 0, "b*": 2, "C*": 2}, "sunlight_absorbed_by_an_opaque_piece_percent": 29, "daylight_through_a_10_nm_film_percent": 12, "width_of_hyperbolic_range_eV": 0.0, "absorption_of_a_small_sphere_in_water_um2_per_um3": {"400 to 700 nm": 9.5, "700 to 1350 nm": 2.4}, "mean_interband_ε2_from_800_to_2500_nm": 74}, "ground_state": {"method": "r²SCAN", "program": "dft", "energy_above_hull_meV_per_atom": 33, "magnetic_order": "none"}, "notes_on_the_results": {"notes": ["The free electrons' plasma energy is 3.38 eV (4.4 along a, 2.4 along b and 3.0 along c). The plasmon is given for light polarised along a, where the crystal conducts best. That polarisation's ε₁ first rises through zero at 8.20 eV, but with an ε₂ of 3.1 that is too damped to count as a plasmon. With such a loss a zero counts only if its width is under a fifth of its energy, and this one's width is 6.04 eV. That polarisation has no plasmon up to 24 eV.", "For light polarised along a, the ε₂ of the transitions between bands is already over 1 at 0.3 eV, the lowest energy that is looked at, so no onset is given.", "At 633 nm, depending on the polarisation, it reflects 71% along a, 72% along b and 73% along c, a contrast of 2 points.", "The absorption of a small sphere of it in water has no strong, clear peak between 0.5 and 5 eV, but rises to 93 μm² per μm³ by 5 eV. The sphere's plasmon needs ε₁ near −3.5 and a small ε₂.", "From 0.3 eV, the lowest energy that is looked at, to 1.46 eV, ε₁ is negative for one polarisation and positive for another. But to count as hyperbolic it has to be larger in size than ε₂ in both, and no such range is 0.05 eV wide. Within that stretch it comes nearest at 0.52 eV, where ε is −92 + 122i along a, 35 + 102i along b and 6.6 + 119i along c."]}, "run_times": {"this_property": ["r²SCAN single point with independent-particle optics (16 atoms, 252 k-points, 126-point k-mesh for the optics, 294 bands, k·p interpolation between the k-points): 11 min on 4 vCPUs (Intel Xeon)."]}}